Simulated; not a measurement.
{"material": "amorphous Ti₀.₇Nb₀.₃O₂.₁₅ on GaN", "family": "amorphous insulators on GaN and silicon carbide", "design": {"channel": "GaN", "host": "Ti", "guest": "Nb", "share": 0.3, "nitrogen": 0}, "what": "one periodic stack of amorphous Ti₀.₇Nb₀.₃O₂.₁₅ and GaN(0001), with two interfaces", "formula": "Ga120Nb10Ti24H18N120O82", "method": "Quenched from the melt with the learned potential PET-MAD, and partly relaxed in r²SCAN with the channel's inner planes held. The barriers use this stack's line-up, HSE06 edges for the channel, and dielectric-dependent PBE0 edges for the vibrating glass. The channel is two mirrored halves, whose backs are capped with hydrogen and face each other across a gap.", "check_against_measurements": {"summary": "Barriers for holes were compared with 18 photoemission values from three groups, mostly of simple oxides on GaN. A change of insulator within one group's values was 0.63 eV off, against 1.03 eV for predicting no change, but among the metal oxides alone it was hardly better than predicting no change. Barriers for electrons failed the same check (1.6 eV off, no better than no change), and oxynitrides, the interface's own dipole and the other properties are unchecked.", "properties": {"barrier for holes": {"bar": "missed, with an error in a change of 0.63 eV, where 0.5 was allowed and predicting no change gives 1.03", "least_change_taken_as_resolved": "0.65 eV"}}, "failed": {"barrier for electrons": "an error in a change of 1.63 eV, against a bar of 0.50 and 1.60 for predicting no change"}}, "known_limit": "Against 12 measured cases on GaN and SiC, ten of this method's conduction edges were within about 0.8 eV, as often high as low. MgO's was about 3 eV too low, and that of an oxide of Al and Ti 1.5 eV too high. So a change in the barrier for electrons between insulators was no better than predicting none.", "caveats": ["By our own rule, a cell is partly crystallised if its cations' strongest Bragg peak is over half a perfect crystal's. Glassy ones have 0.15 to 0.4 of it, and some lie between.", "The hybrid's gaps of these glasses can miss those of real films by about 2 eV either way. Silica's is 9.9 eV against a measured 8.9 (Afanas'ev and Stesmans, 2000), and MgO's barriers on GaN are 2.3 eV for holes and 0.1 for electrons, against a measured 1.2 and 2.8 (Supardan and colleagues, 2019)."], "against_photoemission": "This very pair wasn't compared. In the check's TiO₂ on GaN, the insulator's conduction edge over the channel's valence edge is 0.53 eV above one group's measured value, and the barrier for holes is 0.34 eV above one group's measured value. This design may miss by another amount.", "quench_ps": 13.8, "partly_crystallised": false, "strongest_bragg_peak_of_the_cations": 0.328, "barriers_ev": {"electrons": 0.801, "holes": 1.091}, "r2scan_gap_at_one_k_point_ev": 2.411, "largest_force_left_ev_angstrom": 0.056, "structure_from_learned_potential": {"lattice_angstrom": [[9.567, 5.524, 0.0], [-9.567, 5.524, 0.0], [0.0, 0.0, 46.621]], "sites_fractional": [["Ga", 0.0004, 0.5031, 0.6006], ["Ga", 0.1646, 0.8368, 0.6025], ["Ga", 0.998, 0.0027, 0.601], ["Ga", 0.1619, 0.3339, 0.5986], ["Ga", 0.3298, 0.6706, 0.6026], ["Ga", 0.33, 0.169, 0.6015], ["Ga", 0.4959, 0.5021, 0.6015], ["Ga", 0.6712, 0.8425, 0.6027], ["Ga", 0.5094, 0.0059, 0.6049], ["Ga", 0.6655, 0.3394, 0.6025], ["Ga", 0.8297, 0.6686, 0.6027], ["Ga", 0.8351, 0.1746, 0.5999], ["N", 0.1661, 0.6726, 0.5875], ["N", 0.3376, 0.0025, 0.5904], ["N", 0.1637, 0.1667, 0.5866], ["N", 0.3312, 0.505, 0.5881], ["N", 0.5006, 0.8361, 0.5896], ["N", 0.4974, 0.3352, 0.588], ["N", 0.6633, 0.6706, 0.5886], ["N", 0.8344, 0.0066, 0.587], ["N", 0.666, 0.1739, 0.5882], ["N", 0.8325, 0.5041, 0.5885], ["N", 0.9975, 0.8333, 0.5881], ["N", 0.9994, 0.3388, 0.5859], ["Ga", 0.1668, 0.6676, 0.5462], ["Ga", 0.3345, 1.0, 0.5473], ["Ga", 0.1661, 0.166, 0.5454], ["Ga", 0.3336, 0.5014, 0.5461], ["Ga", 0.5003, 0.8339, 0.5471], ["Ga", 0.4998, 0.3334, 0.5463], ["Ga", 0.6664, 0.6675, 0.5466], ["Ga", 0.8336, 0.0006, 0.5458], ["Ga", 0.6659, 0.1675, 0.5464], ["Ga", 0.8331, 0.5006, 0.5465], ["Ga", 0.9997, 0.8328, 0.5463], ["Ga", 0.9996, 0.334, 0.545], ["N", 0.0, 0.5, 0.5324], ["N", 0.1667, 0.8333, 0.5324], ["N", 0.0, 0.0, 0.5324], ["N", 0.1667, 0.3333, 0.5324], ["N", 0.3333, 0.6667, 0.5324], ["N", 0.3333, 0.1667, 0.5324], ["N", 0.5, 0.5, 0.5324], ["N", 0.6667, 0.8333, 0.5324], ["N", 0.5, 0.0, 0.5324], ["N", 0.6667, 0.3333, 0.5324], ["N", 0.8333, 0.6667, 0.5324], ["N", 0.8333, 0.1667, 0.5324], ["Ga", 0.0, 0.5, 0.4904], ["Ga", 0.1667, 0.8333, 0.4904], ["Ga", 0.0, 0.0, 0.4904], ["Ga", 0.1667, 0.3333, 0.4904], ["Ga", 0.3333, 0.6667, 0.4904], ["Ga", 0.3333, 0.1667, 0.4904], ["Ga", 0.5, 0.5, 0.4904], ["Ga", 0.6667, 0.8333, 0.4904], ["Ga", 0.5, 0.0, 0.4904], ["Ga", 0.6667, 0.3333, 0.4904], ["Ga", 0.8333, 0.6667, 0.4904], ["Ga", 0.8333, 0.1667, 0.4904], ["N", 0.1667, 0.6667, 0.4767], ["N", 0.3333, 1.0, 0.4767], ["N", 0.1667, 0.1667, 0.4767], ["N", 0.3333, 0.5, 0.4767], ["N", 0.5, 0.8333, 0.4767], ["N", 0.5, 0.3333, 0.4767], ["N", 0.6667, 0.6667, 0.4767], ["N", 0.8333, 1.0, 0.4767], ["N", 0.6667, 0.1667, 0.4767], ["N", 0.8333, 0.5, 0.4767], ["N", 0.0, 0.8333, 0.4767], ["N", 1.0, 0.3333, 0.4767], ["Ga", 0.1667, 0.6667, 0.4347], ["Ga", 0.3333, 1.0, 0.4347], ["Ga", 0.1667, 0.1667, 0.4347], ["Ga", 0.3333, 0.5, 0.4347], ["Ga", 0.5, 0.8333, 0.4347], ["Ga", 0.5, 0.3333, 0.4347], ["Ga", 0.6667, 0.6667, 0.4347], ["Ga", 0.8333, 1.0, 0.4347], ["Ga", 0.6667, 0.1667, 0.4347], ["Ga", 0.8333, 0.5, 0.4347], ["Ga", 0.0, 0.8333, 0.4347], ["Ga", 1.0, 0.3333, 0.4347], ["N", 0.0, 0.5, 0.421], ["N", 0.1667, 0.8333, 0.421], ["N", 0.0, 0.0, 0.421], ["N", 0.1667, 0.3333, 0.421], ["N", 0.3333, 0.6667, 0.421], ["N", 0.3333, 0.1667, 0.421], ["N", 0.5, 0.5, 0.421], ["N", 0.6667, 0.8333, 0.421], ["N", 0.5, 0.0, 0.421], ["N", 0.6667, 0.3333, 0.421], ["N", 0.8333, 0.6667, 0.421], ["N", 0.8333, 0.1667, 0.421], ["Ga", 0.0, 0.5, 0.379], ["Ga", 0.1667, 0.8333, 0.379], ["Ga", 0.0, 0.0, 0.379], ["Ga", 0.1667, 0.3333, 0.379], ["Ga", 0.3333, 0.6667, 0.379], ["Ga", 0.3333, 0.1667, 0.379], ["Ga", 0.5, 0.5, 0.379], ["Ga", 0.6667, 0.8333, 0.379], ["Ga", 0.5, 0.0, 0.379], ["Ga", 0.6667, 0.3333, 0.379], ["Ga", 0.8333, 0.6667, 0.379], ["Ga", 0.8333, 0.1667, 0.379], ["N", 0.1667, 0.6667, 0.3653], ["N", 0.3333, 1.0, 0.3653], ["N", 0.1667, 0.1667, 0.3653], ["N", 0.3333, 0.5, 0.3653], ["N", 0.5, 0.8333, 0.3653], ["N", 0.5, 0.3333, 0.3653], ["N", 0.6667, 0.6667, 0.3653], ["N", 0.8333, 1.0, 0.3653], ["N", 0.6667, 0.1667, 0.3653], ["N", 0.8333, 0.5, 0.3653], ["N", 0.0, 0.8333, 0.3653], ["N", 1.0, 0.3333, 0.3653], ["H", 0.3333, 1.0, 0.3434], ["H", 0.1667, 0.1667, 0.3434], ["H", 0.3333, 0.5, 0.3434], ["H", 0.5, 0.8333, 0.3434], ["H", 0.6667, 0.6667, 0.3434], ["H", 0.6667, 0.1667, 0.3434], ["H", 0.8333, 0.5, 0.3434], ["H", 0.0, 0.8333, 0.3434], ["H", 1.0, 0.3333, 0.3434], ["Ga", 0.9963, 0.4977, 0.9997], ["Ga", 0.1648, 0.8398, 0.9998], ["Ga", 0.0015, 0.0027, 0.0005], ["Ga", 0.1706, 0.3362, 0.9991], ["Ga", 0.327, 0.6662, 0.9981], ["Ga", 0.335, 0.1713, 0.9984], ["Ga", 0.4986, 0.5074, 0.0029], ["Ga", 0.6695, 0.8344, 0.9974], ["Ga", 0.4986, 0.001, 0.0009], ["Ga", 0.6642, 0.3345, 0.0018], ["Ga", 0.8313, 0.6664, 0.0014], ["Ga", 0.8311, 0.1673, 0.0019], ["N", 0.1611, 0.6693, 0.0129], ["N", 0.3336, 0.0045, 0.0136], ["N", 0.1679, 0.1682, 0.0135], ["N", 0.3301, 0.5052, 0.0147], ["N", 0.4997, 0.8315, 0.0115], ["N", 0.5001, 0.3383, 0.0142], ["N", 0.6679, 0.6722, 0.0146], ["N", 0.8314, 0.9999, 0.0135], ["N", 0.6646, 0.1668, 0.0147], ["N", 0.8333, 0.5004, 0.0141], ["N", 0.9961, 0.8344, 0.0141], ["N", 0.0012, 0.3335, 0.0132], ["Ga", 0.1662, 0.6672, 0.0551], ["Ga", 0.3333, 0.0011, 0.0554], ["Ga", 0.1674, 0.1672, 0.0553], ["Ga", 0.3323, 0.5009, 0.0559], ["Ga", 0.5002, 0.8322, 0.0546], ["Ga", 0.4996, 0.3334, 0.0559], ["Ga", 0.6672, 0.6682, 0.056], ["Ga", 0.8327, 0.999, 0.0555], ["Ga", 0.6662, 0.1664, 0.0562], ["Ga", 0.8339, 0.5002, 0.0559], ["Ga", 0.9997, 0.8336, 0.0558], ["Ga", 0.001, 0.3337, 0.0555], ["N", 0.0, 0.5, 0.0694], ["N", 0.1667, 0.8333, 0.0694], ["N", 0.0, 0.0, 0.0694], ["N", 0.1667, 0.3333, 0.0694], ["N", 0.3333, 0.6667, 0.0694], ["N", 0.3333, 0.1667, 0.0694], ["N", 0.5, 0.5, 0.0694], ["N", 0.6667, 0.8333, 0.0694], ["N", 0.5, 0.0, 0.0694], ["N", 0.6667, 0.3333, 0.0694], ["N", 0.8333, 0.6667, 0.0694], ["N", 0.8333, 0.1667, 0.0694], ["Ga", 0.0, 0.5, 0.1114], ["Ga", 0.1667, 0.8333, 0.1114], ["Ga", 0.0, 0.0, 0.1114], ["Ga", 0.1667, 0.3333, 0.1114], ["Ga", 0.3333, 0.6667, 0.1114], ["Ga", 0.3333, 0.1667, 0.1114], ["Ga", 0.5, 0.5, 0.1114], ["Ga", 0.6667, 0.8333, 0.1114], ["Ga", 0.5, 0.0, 0.1114], ["Ga", 0.6667, 0.3333, 0.1114], ["Ga", 0.8333, 0.6667, 0.1114], ["Ga", 0.8333, 0.1667, 0.1114], ["N", 0.1667, 0.6667, 0.1251], ["N", 0.3333, 1.0, 0.1251], ["N", 0.1667, 0.1667, 0.1251], ["N", 0.3333, 0.5, 0.1251], ["N", 0.5, 0.8333, 0.1251], ["N", 0.5, 0.3333, 0.1251], ["N", 0.6667, 0.6667, 0.1251], ["N", 0.8333, 1.0, 0.1251], ["N", 0.6667, 0.1667, 0.1251], ["N", 0.8333, 0.5, 0.1251], ["N", 0.0, 0.8333, 0.1251], ["N", 1.0, 0.3333, 0.1251], ["Ga", 0.1667, 0.6667, 0.1671], ["Ga", 0.3333, 1.0, 0.1671], ["Ga", 0.1667, 0.1667, 0.1671], ["Ga", 0.3333, 0.5, 0.1671], ["Ga", 0.5, 0.8333, 0.1671], ["Ga", 0.5, 0.3333, 0.1671], ["Ga", 0.6667, 0.6667, 0.1671], ["Ga", 0.8333, 1.0, 0.1671], ["Ga", 0.6667, 0.1667, 0.1671], ["Ga", 0.8333, 0.5, 0.1671], ["Ga", 0.0, 0.8333, 0.1671], ["Ga", 1.0, 0.3333, 0.1671], ["N", 0.0, 0.5, 0.1809], ["N", 0.1667, 0.8333, 0.1809], ["N", 0.0, 0.0, 0.1809], ["N", 0.1667, 0.3333, 0.1809], ["N", 0.3333, 0.6667, 0.1809], ["N", 0.3333, 0.1667, 0.1809], ["N", 0.5, 0.5, 0.1809], ["N", 0.6667, 0.8333, 0.1809], ["N", 0.5, 0.0, 0.1809], ["N", 0.6667, 0.3333, 0.1809], ["N", 0.8333, 0.6667, 0.1809], ["N", 0.8333, 0.1667, 0.1809], ["Ga", 0.0, 0.5, 0.2228], ["Ga", 0.1667, 0.8333, 0.2228], ["Ga", 0.0, 0.0, 0.2228], ["Ga", 0.1667, 0.3333, 0.2228], ["Ga", 0.3333, 0.6667, 0.2228], ["Ga", 0.3333, 0.1667, 0.2228], ["Ga", 0.5, 0.5, 0.2228], ["Ga", 0.6667, 0.8333, 0.2228], ["Ga", 0.5, 0.0, 0.2228], ["Ga", 0.6667, 0.3333, 0.2228], ["Ga", 0.8333, 0.6667, 0.2228], ["Ga", 0.8333, 0.1667, 0.2228], ["N", 0.1667, 0.6667, 0.2366], ["N", 0.3333, 1.0, 0.2366], ["N", 0.1667, 0.1667, 0.2366], ["N", 0.3333, 0.5, 0.2366], ["N", 0.5, 0.8333, 0.2366], ["N", 0.5, 0.3333, 0.2366], ["N", 0.6667, 0.6667, 0.2366], ["N", 0.8333, 1.0, 0.2366], ["N", 0.6667, 0.1667, 0.2366], ["N", 0.8333, 0.5, 0.2366], ["N", 0.0, 0.8333, 0.2366], ["N", 1.0, 0.3333, 0.2366], ["H", 0.3333, 1.0, 0.2584], ["H", 0.1667, 0.1667, 0.2584], ["H", 0.3333, 0.5, 0.2584], ["H", 0.5, 0.8333, 0.2584], ["H", 0.6667, 0.6667, 0.2584], ["H", 0.6667, 0.1667, 0.2584], ["H", 0.8333, 0.5, 0.2584], ["H", 0.0, 0.8333, 0.2584], ["H", 1.0, 0.3333, 0.2584], ["O", 0.022, 0.5069, 0.6396], ["O", 0.9148, 0.0002, 0.8495], ["O", 0.2041, 0.2956, 0.7966], ["O", 0.2519, 0.7532, 0.698], ["O", 0.9231, 0.7749, 0.8512], ["O", 0.7873, 0.7624, 0.8035], ["Ti", 0.2954, 0.3209, 0.6604], ["Ti", 0.7971, 0.3204, 0.939], ["O", 0.9809, 0.8693, 0.6867], ["Ti", 0.8244, 0.8255, 0.6642], ["O", 0.5803, 0.0253, 0.6421], ["O", 0.8003, 0.6449, 0.9621], ["Ti", 0.5293, 0.3201, 0.8106], ["O", 0.1037, 0.7136, 0.9185], ["O", 0.9758, 0.4631, 0.9589], ["O", 0.9003, 0.584, 0.754], ["O", 0.8275, 0.2153, 0.8623], ["Ti", 0.1396, 0.8886, 0.9251], ["O", 0.2709, 0.4733, 0.8417], ["Ti", 0.5904, 0.1475, 0.7308], ["O", 0.7405, 0.914, 0.6928], ["O", 0.6499, 0.1171, 0.6965], ["O", 0.0699, 0.5162, 0.6884], ["Nb", 0.5144, 0.79, 0.8735], ["O", 0.3614, 0.2187, 0.9602], ["Ti", 0.327, 0.6144, 0.8151], ["O", 0.2771, 0.6615, 0.9599], ["O", 0.9738, 0.2, 0.9148], ["O", 0.857, 0.2036, 0.6387], ["O", 0.2372, 0.0427, 0.7432], ["Nb", 0.0046, 0.9447, 0.8182], ["O", 0.5001, 0.5446, 0.9638], ["O", 0.9125, 0.5313, 0.8095], ["O", 0.8145, 0.156, 0.9612], ["O", 0.3235, 0.9935, 0.9121], ["O", 0.7139, 0.2961, 0.754], ["O", 0.6362, 0.585, 0.7421], ["O", 0.2882, 0.1653, 0.6398], ["O", 0.7329, 0.4639, 0.7012], ["O", 0.4509, 0.9724, 0.7402], ["Ti", 0.2382, 0.2825, 0.8326], ["Nb", 0.8222, 0.6178, 0.8229], ["O", 0.7208, 0.8891, 0.6411], ["O", 0.6806, 0.3233, 0.9626], ["O", 0.1736, 0.0818, 0.8317], ["Ti", 0.8553, 0.8385, 0.881], ["O", 0.7513, 0.6794, 0.9034], ["Nb", 0.6408, 0.1808, 0.8634], ["O", 0.4069, 0.7596, 0.84], ["O", 0.4159, 0.6079, 0.887], ["O", 0.4696, 0.6277, 0.7928], ["O", 0.917, 0.2106, 0.6867], ["O", 0.1636, 0.7741, 0.7524], ["Ti", 0.2752, 0.8987, 0.7264], ["Ti", 0.2219, 0.1708, 0.7705], ["O", 0.2174, 0.3621, 0.9612], ["O", 0.6587, 0.3741, 0.6417], ["Ti", 0.6344, 0.7521, 0.7169], ["Ti", 0.9296, 0.1405, 0.8759], ["O", 0.53, 0.9934, 0.8708], ["Ti", 0.3644, 0.3648, 0.9431], ["O", 0.4697, 0.4728, 0.641], ["O", 0.4238, 0.3425, 0.8367], ["O", 0.501, 0.2402, 0.7249], ["O", 0.4007, 0.2188, 0.7851], ["O", 0.0088, 0.919, 0.9053], ["O", 0.1095, 0.2571, 0.8641], ["Nb", 0.248, 0.5701, 0.7109], ["O", 0.4915, 0.0023, 0.9614], ["Ti", 0.0622, 0.6675, 0.7824], ["O", 0.0317, 0.0298, 0.7831], ["O", 0.2621, 0.2767, 0.7393], ["O", 0.4481, 0.357, 0.6865], ["O", 0.6786, 0.6637, 0.6861], ["O", 0.1895, 0.631, 0.7986], ["O", 0.6665, 0.7891, 0.8609], ["O", 0.9955, 0.0323, 0.961], ["O", 0.3029, 0.6836, 0.6418], ["Nb", 0.7266, 0.4679, 0.7417], ["O", 0.9895, 0.9683, 0.6398], ["O", 0.1862, 0.5141, 0.7447], ["O", 0.8119, 0.4423, 0.9103], ["O", 0.1487, 0.8282, 0.6433], ["O", 0.6567, 0.4951, 0.7931], ["Ti", 0.1332, 0.5833, 0.9359], ["O", 0.6049, 0.2155, 0.8261], ["Ti", 0.6704, 0.6497, 0.9421], ["Ti", 0.3149, 0.1829, 0.7139], ["O", 0.5635, 0.4604, 0.9226], ["O", 0.0391, 0.7956, 0.8036], ["O", 0.1414, 0.4894, 0.9049], ["O", 0.7129, 0.512, 0.8531], ["O", 0.2787, 0.006, 0.6928], ["Ti", 0.1361, 0.9899, 0.6668], ["O", 0.4531, 0.6802, 0.7126], ["O", 0.2239, 0.4161, 0.6858], ["O", 0.4945, 0.8423, 0.9141], ["O", 0.1507, 0.8895, 0.9629], ["O", 0.7973, 0.9653, 0.8999], ["Ti", 0.1601, 0.6772, 0.6603], ["O", 0.1793, 0.1628, 0.6852], ["O", 0.5714, 0.2811, 0.882], ["O", 0.7065, 0.8383, 0.9563], ["O", 0.6742, 0.1593, 0.9147], ["O", 0.7895, 0.6625, 0.6419], ["Nb", 0.7303, 0.0622, 0.6672], ["Ti", 0.2468, 0.4394, 0.8847], ["Ti", 0.6787, 0.4694, 0.8942], ["O", 0.2968, 0.3386, 0.9059], ["Nb", 0.6272, 0.479, 0.6684], ["O", 0.673, 0.8208, 0.7537], ["Ti", 0.0318, 0.3552, 0.666], ["Nb", 0.8677, 0.0446, 0.9385], ["O", 0.1505, 0.324, 0.6379], ["Ti", 0.6381, 0.6781, 0.7777], ["Nb", 0.4917, 0.0033, 0.9226]]}, "structure_after_r2scan": {"lattice_angstrom": [[9.567, 5.524, 0.0], [-9.567, 5.524, 0.0], [0.0, 0.0, 46.621]], "sites_fractional": [["Ga", 0.0007, 0.5001, 0.6004], ["Ga", 0.165, 0.8326, 0.6026], ["Ga", 0.9985, 0.9988, 0.6015], ["Ga", 0.1626, 0.3301, 0.5988], ["Ga", 0.3308, 0.667, 0.6025], ["Ga", 0.3301, 0.165, 0.6016], ["Ga", 0.496, 0.498, 0.6021], ["Ga", 0.6715, 0.8388, 0.6027], ["Ga", 0.5098, 0.0027, 0.6045], ["Ga", 0.6659, 0.3356, 0.6019], ["Ga", 0.8297, 0.6648, 0.6027], ["Ga", 0.8355, 0.1719, 0.5996], ["N", 0.1671, 0.6694, 0.5876], ["N", 0.3378, 0.9989, 0.5904], ["N", 0.1638, 0.1631, 0.5868], ["N", 0.3317, 0.5012, 0.5883], ["N", 0.5012, 0.833, 0.5895], ["N", 0.4975, 0.3321, 0.588], ["N", 0.6634, 0.6671, 0.5889], ["N", 0.8351, 0.0036, 0.5874], ["N", 0.6665, 0.1705, 0.588], ["N", 0.833, 0.5012, 0.5883], ["N", 0.9979, 0.8302, 0.5883], ["N", 0.0005, 0.3359, 0.586], ["Ga", 0.167, 0.6674, 0.5461], ["Ga", 0.3345, 0.9996, 0.5473], ["Ga", 0.166, 0.1656, 0.5456], ["Ga", 0.3337, 0.501, 0.5462], ["Ga", 0.5004, 0.8335, 0.547], ["Ga", 0.4996, 0.3331, 0.5463], ["Ga", 0.6663, 0.667, 0.5467], ["Ga", 0.8339, 0.0003, 0.5459], ["Ga", 0.666, 0.1671, 0.5462], ["Ga", 0.8332, 0.5005, 0.5464], ["Ga", 0.9997, 0.8325, 0.5465], ["Ga", 1.0, 0.3338, 0.5451], ["N", 0.0, 0.5, 0.5324], ["N", 0.1667, 0.8333, 0.5324], ["N", 0.0, 0.0, 0.5324], ["N", 0.1667, 0.3333, 0.5324], ["N", 0.3333, 0.6667, 0.5324], ["N", 0.3333, 0.1667, 0.5324], ["N", 0.5, 0.5, 0.5324], ["N", 0.6667, 0.8333, 0.5324], ["N", 0.5, 0.0, 0.5324], ["N", 0.6667, 0.3333, 0.5324], ["N", 0.8333, 0.6667, 0.5324], ["N", 0.8333, 0.1667, 0.5324], ["Ga", 0.0, 0.5, 0.4904], ["Ga", 0.1667, 0.8333, 0.4904], ["Ga", 0.0, 0.0, 0.4904], ["Ga", 0.1667, 0.3333, 0.4904], ["Ga", 0.3333, 0.6667, 0.4904], ["Ga", 0.3333, 0.1667, 0.4904], ["Ga", 0.5, 0.5, 0.4904], ["Ga", 0.6667, 0.8333, 0.4904], ["Ga", 0.5, 0.0, 0.4904], ["Ga", 0.6667, 0.3333, 0.4904], ["Ga", 0.8333, 0.6667, 0.4904], ["Ga", 0.8333, 0.1667, 0.4904], ["N", 0.1667, 0.6667, 0.4767], ["N", 0.3333, 1.0, 0.4767], ["N", 0.1667, 0.1667, 0.4767], ["N", 0.3333, 0.5, 0.4767], ["N", 0.5, 0.8333, 0.4767], ["N", 0.5, 0.3333, 0.4767], ["N", 0.6667, 0.6667, 0.4767], ["N", 0.8333, 1.0, 0.4767], ["N", 0.6667, 0.1667, 0.4767], ["N", 0.8333, 0.5, 0.4767], ["N", 0.0, 0.8333, 0.4767], ["N", 1.0, 0.3333, 0.4767], ["Ga", 0.1667, 0.6667, 0.4347], ["Ga", 0.3333, 1.0, 0.4347], ["Ga", 0.1667, 0.1667, 0.4347], ["Ga", 0.3333, 0.5, 0.4347], ["Ga", 0.5, 0.8333, 0.4347], ["Ga", 0.5, 0.3333, 0.4347], ["Ga", 0.6667, 0.6667, 0.4347], ["Ga", 0.8333, 1.0, 0.4347], ["Ga", 0.6667, 0.1667, 0.4347], ["Ga", 0.8333, 0.5, 0.4347], ["Ga", 0.0, 0.8333, 0.4347], ["Ga", 1.0, 0.3333, 0.4347], ["N", 0.0, 0.5, 0.421], ["N", 0.1667, 0.8333, 0.421], ["N", 0.0, 0.0, 0.421], ["N", 0.1667, 0.3333, 0.421], ["N", 0.3333, 0.6667, 0.421], ["N", 0.3333, 0.1667, 0.421], ["N", 0.5, 0.5, 0.421], ["N", 0.6667, 0.8333, 0.421], ["N", 0.5, 0.0, 0.421], ["N", 0.6667, 0.3333, 0.421], ["N", 0.8333, 0.6667, 0.421], ["N", 0.8333, 0.1667, 0.421], ["Ga", 0.0, 0.5, 0.379], ["Ga", 0.1667, 0.8333, 0.379], ["Ga", 0.0, 0.0, 0.379], ["Ga", 0.1667, 0.3333, 0.379], ["Ga", 0.3333, 0.6667, 0.379], ["Ga", 0.3333, 0.1667, 0.379], ["Ga", 0.5, 0.5, 0.379], ["Ga", 0.6667, 0.8333, 0.379], ["Ga", 0.5, 0.0, 0.379], ["Ga", 0.6667, 0.3333, 0.379], ["Ga", 0.8333, 0.6667, 0.379], ["Ga", 0.8333, 0.1667, 0.379], ["N", 0.1667, 0.6667, 0.3653], ["N", 0.3333, 1.0, 0.3653], ["N", 0.1667, 0.1667, 0.3653], ["N", 0.3333, 0.5, 0.3653], ["N", 0.5, 0.8333, 0.3653], ["N", 0.5, 0.3333, 0.3653], ["N", 0.6667, 0.6667, 0.3653], ["N", 0.8333, 1.0, 0.3653], ["N", 0.6667, 0.1667, 0.3653], ["N", 0.8333, 0.5, 0.3653], ["N", 0.0, 0.8333, 0.3653], ["N", 1.0, 0.3333, 0.3653], ["H", 0.3333, 1.0, 0.3434], ["H", 0.1667, 0.1667, 0.3434], ["H", 0.3333, 0.5, 0.3434], ["H", 0.5, 0.8333, 0.3434], ["H", 0.6667, 0.6667, 0.3434], ["H", 0.6667, 0.1667, 0.3434], ["H", 0.8333, 0.5, 0.3434], ["H", 0.0, 0.8333, 0.3434], ["H", 1.0, 0.3333, 0.3434], ["Ga", 0.9984, 0.4945, 0.9995], ["Ga", 0.1657, 0.8357, 0.9995], ["Ga", 0.0028, 0.0005, 0.0008], ["Ga", 0.173, 0.3337, 0.999], ["Ga", 0.3293, 0.6635, 0.9983], ["Ga", 0.3363, 0.1681, 0.9991], ["Ga", 0.5004, 0.5048, 0.0026], ["Ga", 0.6708, 0.8311, 0.9973], ["Ga", 0.5002, 0.9976, 0.0006], ["Ga", 0.6661, 0.3314, 0.0014], ["Ga", 0.8325, 0.6636, 0.0012], ["Ga", 0.833, 0.1644, 0.0021], ["N", 0.1627, 0.6661, 0.0128], ["N", 0.3348, 0.0008, 0.0134], ["N", 0.1693, 0.1658, 0.0138], ["N", 0.3324, 0.5025, 0.0147], ["N", 0.5014, 0.8288, 0.0119], ["N", 0.5025, 0.3362, 0.0141], ["N", 0.6694, 0.6694, 0.0146], ["N", 0.8328, 0.9971, 0.0137], ["N", 0.6659, 0.1639, 0.0146], ["N", 0.8351, 0.4976, 0.0139], ["N", 0.9979, 0.8321, 0.0138], ["N", 0.0033, 0.3311, 0.0133], ["Ga", 0.1662, 0.6667, 0.055], ["Ga", 0.3334, 0.0005, 0.0553], ["Ga", 0.1674, 0.1671, 0.0554], ["Ga", 0.3326, 0.5006, 0.0559], ["Ga", 0.5004, 0.8318, 0.0546], ["Ga", 0.5001, 0.3335, 0.0558], ["Ga", 0.6672, 0.6679, 0.0559], ["Ga", 0.8327, 0.9987, 0.0556], ["Ga", 0.6662, 0.166, 0.0561], ["Ga", 0.834, 0.4999, 0.0558], ["Ga", 0.9998, 0.8333, 0.0556], ["Ga", 0.0014, 0.3335, 0.0554], ["N", 0.0, 0.5, 0.0694], ["N", 0.1667, 0.8333, 0.0694], ["N", 0.0, 0.0, 0.0694], ["N", 0.1667, 0.3333, 0.0694], ["N", 0.3333, 0.6667, 0.0694], ["N", 0.3333, 0.1667, 0.0694], ["N", 0.5, 0.5, 0.0694], ["N", 0.6667, 0.8333, 0.0694], ["N", 0.5, 0.0, 0.0694], ["N", 0.6667, 0.3333, 0.0694], ["N", 0.8333, 0.6667, 0.0694], ["N", 0.8333, 0.1667, 0.0694], ["Ga", 0.0, 0.5, 0.1114], ["Ga", 0.1667, 0.8333, 0.1114], ["Ga", 0.0, 0.0, 0.1114], ["Ga", 0.1667, 0.3333, 0.1114], ["Ga", 0.3333, 0.6667, 0.1114], ["Ga", 0.3333, 0.1667, 0.1114], ["Ga", 0.5, 0.5, 0.1114], ["Ga", 0.6667, 0.8333, 0.1114], ["Ga", 0.5, 0.0, 0.1114], ["Ga", 0.6667, 0.3333, 0.1114], ["Ga", 0.8333, 0.6667, 0.1114], ["Ga", 0.8333, 0.1667, 0.1114], ["N", 0.1667, 0.6667, 0.1251], ["N", 0.3333, 1.0, 0.1251], ["N", 0.1667, 0.1667, 0.1251], ["N", 0.3333, 0.5, 0.1251], ["N", 0.5, 0.8333, 0.1251], ["N", 0.5, 0.3333, 0.1251], ["N", 0.6667, 0.6667, 0.1251], ["N", 0.8333, 1.0, 0.1251], ["N", 0.6667, 0.1667, 0.1251], ["N", 0.8333, 0.5, 0.1251], ["N", 0.0, 0.8333, 0.1251], ["N", 1.0, 0.3333, 0.1251], ["Ga", 0.1667, 0.6667, 0.1671], ["Ga", 0.3333, 1.0, 0.1671], ["Ga", 0.1667, 0.1667, 0.1671], ["Ga", 0.3333, 0.5, 0.1671], ["Ga", 0.5, 0.8333, 0.1671], ["Ga", 0.5, 0.3333, 0.1671], ["Ga", 0.6667, 0.6667, 0.1671], ["Ga", 0.8333, 1.0, 0.1671], ["Ga", 0.6667, 0.1667, 0.1671], ["Ga", 0.8333, 0.5, 0.1671], ["Ga", 0.0, 0.8333, 0.1671], ["Ga", 1.0, 0.3333, 0.1671], ["N", 0.0, 0.5, 0.1809], ["N", 0.1667, 0.8333, 0.1809], ["N", 0.0, 0.0, 0.1809], ["N", 0.1667, 0.3333, 0.1809], ["N", 0.3333, 0.6667, 0.1809], ["N", 0.3333, 0.1667, 0.1809], ["N", 0.5, 0.5, 0.1809], ["N", 0.6667, 0.8333, 0.1809], ["N", 0.5, 0.0, 0.1809], ["N", 0.6667, 0.3333, 0.1809], ["N", 0.8333, 0.6667, 0.1809], ["N", 0.8333, 0.1667, 0.1809], ["Ga", 0.0, 0.5, 0.2228], ["Ga", 0.1667, 0.8333, 0.2228], ["Ga", 0.0, 0.0, 0.2228], ["Ga", 0.1667, 0.3333, 0.2228], ["Ga", 0.3333, 0.6667, 0.2228], ["Ga", 0.3333, 0.1667, 0.2228], ["Ga", 0.5, 0.5, 0.2228], ["Ga", 0.6667, 0.8333, 0.2228], ["Ga", 0.5, 0.0, 0.2228], ["Ga", 0.6667, 0.3333, 0.2228], ["Ga", 0.8333, 0.6667, 0.2228], ["Ga", 0.8333, 0.1667, 0.2228], ["N", 0.1667, 0.6667, 0.2366], ["N", 0.3333, 1.0, 0.2366], ["N", 0.1667, 0.1667, 0.2366], ["N", 0.3333, 0.5, 0.2366], ["N", 0.5, 0.8333, 0.2366], ["N", 0.5, 0.3333, 0.2366], ["N", 0.6667, 0.6667, 0.2366], ["N", 0.8333, 1.0, 0.2366], ["N", 0.6667, 0.1667, 0.2366], ["N", 0.8333, 0.5, 0.2366], ["N", 0.0, 0.8333, 0.2366], ["N", 1.0, 0.3333, 0.2366], ["H", 0.3333, 1.0, 0.2584], ["H", 0.1667, 0.1667, 0.2584], ["H", 0.3333, 0.5, 0.2584], ["H", 0.5, 0.8333, 0.2584], ["H", 0.6667, 0.6667, 0.2584], ["H", 0.6667, 0.1667, 0.2584], ["H", 0.8333, 0.5, 0.2584], ["H", 0.0, 0.8333, 0.2584], ["H", 1.0, 0.3333, 0.2584], ["O", 0.0207, 0.4993, 0.6394], ["O", 0.9216, 0.9745, 0.8501], ["O", 0.201, 0.2668, 0.7972], ["O", 0.2498, 0.7359, 0.6981], ["O", 0.9263, 0.7479, 0.851], ["O", 0.7901, 0.7327, 0.8033], ["Ti", 0.298, 0.3122, 0.6612], ["Ti", 0.8024, 0.3061, 0.9394], ["O", 0.9837, 0.8565, 0.6866], ["Ti", 0.8269, 0.8143, 0.6648], ["O", 0.5812, 0.0166, 0.6417], ["O", 0.8, 0.6363, 0.9621], ["Ti", 0.5291, 0.2921, 0.8107], ["O", 0.1154, 0.6934, 0.9167], ["O", 0.9807, 0.4534, 0.9591], ["O", 0.8996, 0.5566, 0.7534], ["O", 0.8321, 0.1926, 0.8625], ["Ti", 0.1499, 0.8675, 0.9238], ["O", 0.2753, 0.4471, 0.8418], ["Ti", 0.5898, 0.1243, 0.7308], ["O", 0.7418, 0.8986, 0.6932], ["O", 0.6506, 0.0952, 0.6967], ["O", 0.0716, 0.4997, 0.6878], ["Nb", 0.5175, 0.765, 0.8736], ["O", 0.3642, 0.2069, 0.9607], ["Ti", 0.3313, 0.5877, 0.8152], ["O", 0.2822, 0.6485, 0.96], ["O", 0.976, 0.1839, 0.9145], ["O", 0.8551, 0.1986, 0.6386], ["O", 0.236, 0.0222, 0.7427], ["Nb", 0.009, 0.9155, 0.8182], ["O", 0.5028, 0.5339, 0.9634], ["O", 0.9153, 0.5001, 0.8087], ["O", 0.8231, 0.1503, 0.9618], ["O", 0.3347, 0.9756, 0.9119], ["O", 0.7178, 0.2702, 0.7534], ["O", 0.6345, 0.5512, 0.7432], ["O", 0.2881, 0.1546, 0.64], ["O", 0.7348, 0.4448, 0.6996], ["O", 0.4484, 0.9508, 0.7407], ["Ti", 0.241, 0.254, 0.8328], ["Nb", 0.8275, 0.589, 0.8223], ["O", 0.7213, 0.8797, 0.6414], ["O", 0.686, 0.3134, 0.9625], ["O", 0.1785, 0.0527, 0.8316], ["Ti", 0.8646, 0.817, 0.8805], ["O", 0.7558, 0.6596, 0.9034], ["Nb", 0.6463, 0.1594, 0.8639], ["O", 0.4096, 0.7328, 0.8401], ["O", 0.4226, 0.5819, 0.887], ["O", 0.472, 0.5972, 0.7931], ["O", 0.9193, 0.192, 0.6859], ["O", 0.1643, 0.7545, 0.7527], ["Ti", 0.2738, 0.8799, 0.7264], ["Ti", 0.2237, 0.1466, 0.7705], ["O", 0.2209, 0.3528, 0.9612], ["O", 0.6592, 0.3622, 0.6412], ["Ti", 0.6363, 0.7389, 0.7166], ["Ti", 0.934, 0.1171, 0.8763], ["O", 0.5368, 0.9718, 0.8716], ["Ti", 0.3674, 0.3517, 0.9434], ["O", 0.4704, 0.4644, 0.6416], ["O", 0.4279, 0.3165, 0.8376], ["O", 0.5067, 0.2244, 0.725], ["O", 0.3999, 0.189, 0.7852], ["O", 0.0203, 0.8951, 0.9038], ["O", 0.1155, 0.2307, 0.8646], ["Nb", 0.2482, 0.555, 0.7107], ["O", 0.4987, 0.9865, 0.9614], ["Ti", 0.065, 0.6365, 0.7816], ["O", 0.0332, 0.0009, 0.7834], ["O", 0.2705, 0.2599, 0.7402], ["O", 0.451, 0.3404, 0.6863], ["O", 0.6839, 0.6502, 0.6872], ["O", 0.1946, 0.6064, 0.7987], ["O", 0.6721, 0.769, 0.8617], ["O", 0.9984, 0.0201, 0.961], ["O", 0.3037, 0.6715, 0.6419], ["Nb", 0.7274, 0.4407, 0.7402], ["O", 0.9901, 0.9605, 0.6404], ["O", 0.1807, 0.5008, 0.7444], ["O", 0.8177, 0.4253, 0.9104], ["O", 0.1512, 0.8188, 0.6433], ["O", 0.6588, 0.4666, 0.7945], ["Ti", 0.1404, 0.5649, 0.9358], ["O", 0.606, 0.1905, 0.8268], ["Ti", 0.6708, 0.6361, 0.9411], ["Ti", 0.3196, 0.1678, 0.7137], ["O", 0.5674, 0.4448, 0.9231], ["O", 0.038, 0.7617, 0.8038], ["O", 0.1482, 0.4666, 0.9054], ["O", 0.7236, 0.4865, 0.8537], ["O", 0.2811, 0.9916, 0.6925], ["Ti", 0.1394, 0.9797, 0.6666], ["O", 0.4539, 0.6661, 0.7131], ["O", 0.2291, 0.4017, 0.6865], ["O", 0.4993, 0.8173, 0.9144], ["O", 0.1511, 0.8673, 0.9617], ["O", 0.8092, 0.9458, 0.9008], ["Ti", 0.1602, 0.6642, 0.6599], ["O", 0.1827, 0.1498, 0.686], ["O", 0.5767, 0.2581, 0.8835], ["O", 0.7089, 0.8319, 0.9568], ["O", 0.6837, 0.139, 0.9153], ["O", 0.7892, 0.6519, 0.6421], ["Nb", 0.7304, 0.0481, 0.6661], ["Ti", 0.251, 0.4152, 0.8847], ["Ti", 0.6818, 0.4483, 0.8943], ["O", 0.2991, 0.3145, 0.9065], ["Nb", 0.6295, 0.4662, 0.6681], ["O", 0.678, 0.7939, 0.7541], ["Ti", 0.0273, 0.339, 0.6649], ["Nb", 0.8687, 0.0309, 0.939], ["O", 0.1509, 0.314, 0.6381], ["Ti", 0.6411, 0.6487, 0.7777], ["Nb", 0.5006, 0.9814, 0.9225]]}, "definitions": "The barrier for holes is the channel's valence edge less the insulator's, and that for electrons is the insulator's conduction edge less the channel's. By our own rule, the glass's valence edge passes over one filled level for every 20 anions, which in oxides usually puts it 0.2 to 0.7 eV under the highest, and with nitrogen can put it further. Its conduction edge passes over up to as many empty levels that are spread over fewer than ten atoms.", "run_times": ["r²SCAN and HSE06 on the channel's crystal (4 atoms): 11 s on 16 vCPUs (Intel Xeon).", "melt, quench and vibrations of the glass with PET-MAD, 6 runs (104 atoms): 1,478 to 1,916 s each on 4 vCPUs (AMD EPYC).", "r²SCAN relaxation of the glass in the DFT code, 6 runs (104 atoms): 357 to 1,342 s each on 16 vCPUs (AMD EPYC, Intel Xeon).", "levels of the glass in the DFT code, once with HSE06 and twice with dielectric-dependent PBE0, 6 runs (104 atoms): 288 to 648 s each on 16 vCPUs (AMD EPYC).", "melt and quench of the insulator on the channel with PET-MAD, 10 runs (284 atoms): 858 to 3,397 s each on 16 vCPUs (AMD EPYC, Intel Xeon).", "r²SCAN relaxation of the stack in the DFT code, 10 runs (374 atoms): 404 to 1,042 s each on 16 vCPUs (AMD EPYC, Intel Xeon)."]}